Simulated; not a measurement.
{"about": "The threshold displacement energy is the least kinetic energy that one atom of a crystal has to be given for a defect to be left behind. It decides which ions and electrons damage the crystal in plasma etching, ion implantation and electron microscopy, and it depends strongly on the direction of the kick.", "case": "N, bonded to 3 Si, in Si2N2O (sinoite structure), kicked in one direction (about 3° off [1 0 0], 59° from pointing at a bonded neighbour)", "series": ["Displacing N, bonded to 3 Si, in Si2N2O (sinoite structure), as the kick's direction (indexed in axes of about 8.9, 5.5 and 4.8 Å) changes", "Displacing an atom X, bonded to 3 A, in crystals A2X2Z of the sinoite structure, with the kick's direction fixed (about 3° off [1 0 0], 59° from pointing at a bonded neighbour), as the crystal changes"], "method": "Born–Oppenheimer molecular dynamics in r²SCAN, in VASP (plane waves to 400 eV, the PAW files Si_GW, N_GW_new, O_GW_new, the Γ point alone, no spin, and Gaussian smearing of 0.1 eV), in a cell of 200 atoms at the lattice constants of r²SCAN. One atom of the relaxed crystal is given the kick, and our own velocity Verlet integrator moves the atoms on VASP's forces. Friction on the half of the atoms that lie farthest from the kick stands in for the rest of the crystal. A trajectory ends once every atom is back on a site of its own element, though not necessarily its first one, or once the damage has stopped changing. What is left is then relaxed, and counts as damage if an atom is still out of place and the cell lies over 0.5 eV above the perfect one. The kick is raised in strides of 20%, or more while no atom gets far, and the first stride that leaves damage is halved. Where an atom first went over 1.8 bonds and came back, at under two thirds of the threshold, the kicks 9.5% on either side are tried too.", "limits": "The nuclei are classical and start at rest, with no thermal or zero-point motion, which would blur the threshold. The electrons stay in their lowest state without spin, so excited states and doping play no part. The cell as a whole is neutral, though a vacancy and an interstitial in it can take opposite charges. Damage counts as lasting if it's still there at the end, however small the barrier to its healing, so much of it may not survive at room temperature. A stronger kick doesn't always leave more damage, and a narrow window of damage can be missed between the kicks that were tried, or below them.", "tests_of_the_method": "The cell's size, the friction and the rules for ending a trajectory were tested without DFT, on 180 thresholds in eight classical models of Si, diamond, SiC, GaN, CdTe, quartz and MgO, against longer runs in cells of about 4,000 atoms with no friction, and with the damage relaxed in both. Of the thresholds for any damage, 60% were the same and 86% within 20%, but 8% differed by over a factor of 1.5, and those for a vacancy and an interstitial did about as well. In the same models a search in steps of 9.5% found a lower window of damage in a tenth of the cases, a median 30% lower. The PAW files' errors at short range are from two free atoms' energy in r²SCAN, in VASP at 400 eV, less that with all electrons, in PySCF. Of 24 relaxed vacancy–interstitial pairs that were drawn at random (in Al2O3, AlN, GaAs, Ge, MgO, Si3N4, SiC, SiGe, SiO2), and run for 0.5 ps at about 250 K, 24 lasted. ", "lab_check": "In oxides this method missed its check against measurements. It sets r²SCAN's least threshold for a vacancy and an interstitial, over 10 to 16 directions, against one study's least threshold for each atom, as measured by irradiation with electrons: Al in Al2O3, 16.4 against 18 eV (−9%, Radiation Effects 74, 181 (1983)); O in Al2O3, 21.6 against 76 eV (−72%, Radiation Effects 74, 181 (1983)); O in MgO, 19.7 against 49 eV (−60%, J. Chem. Phys. 90, 807 (1989)). Other measurements for O in Al2O3 run from 40 to 90 eV. The median error is 60%, against a pass mark of 25%. Of the 3 pairs whose measured values differ by a factor of 1.5 or more, 3 are in the right order, against a mark of 80%, and the error in their log ratios is 81% of those ratios' size, against a mark of 50%. That is 3 of the 6 atoms that were planned, and the rest were left out for their cost and their little use in chips. Our damage may be among any element and has to last only a picosecond or less, whereas a measurement is put down to one element, and sees only defects that last far longer. The cause of the miss isn't known. These lowest pairs were each run for 0.5 ps at about 280 K and at 890 K. That of O in Al2O3 healed in one of its two runs, but the next lowest, at 23.7 eV, lasted, as did the other two.", "crystal_in_r²SCAN": {"name": "Si2N2O (sinoite structure)", "axes_in_which_directions_are_indexed_Å": {"a": [8.882, 0.0, 0.0], "b": [0.0, 5.493, 0.0], "c": [0.0, 0.0, 4.853]}, "volume_per_atom_Å³": 11.84, "masses_Da": {"Si": 28.08, "N": 14.01, "O": 16.0}, "shortest_distance_between_the_supercell's_images_Å": 14.3, "the_struck_atom's_bonds_Å": {"Si": [1.72, 1.72, 1.73]}, "the_struck_atom's_Bader_charge": -2.3, "mean_Bader_charges": {"Si": 3.12, "N": -2.3, "O": -1.63}}, "direction": {"name": "about 3° off [1 0 0], 59° from pointing at a bonded neighbour", "unit_vector": [0.999, 0.051, -0.013], "atoms_near_its_line": [{"element": "Si", "ahead_Å": 0.87, "aside_Å": 1.49}, {"element": "O", "ahead_Å": 2.45, "aside_Å": 1.14}, {"element": "Si", "ahead_Å": 4.0, "aside_Å": 1.65}]}, "threshold_displacement_energy_in_r²SCAN": {"for_any_lasting_damage": {"eV": 18.0, "between_eV": [17.2, 18.8]}, "for_a_vacancy_and_an_interstitial": {"eV": 18.0, "between_eV": [17.2, 18.8]}, "about": "Each is the middle of the two kicks that it lies between. The second needs an empty site: one that is left over when as many sites as possible are each given an atom of their own, within 0.8 of their shortest bond, or 0.65 for an atom of another element that has a nearer site. In this open network, an atom with up to four neighbours also fills its first site while it keeps half of them, and has no bond to its own element. And a left-over site with up to four neighbours counts as empty only if the changes in all the atoms' coordination numbers, taken without sign and with 2 more for each bond between anions, add up to more than its own number of neighbours. Otherwise the network is taken to have only switched bonds. The second is usually sought up to three times the first, or 153 eV. The first also counts switched bonds and swapped atoms, if they cost over 0.5 eV. Either counts damage among any of the crystal's elements, and not only the struck one."}, "kicks_tried_in_r²SCAN": [{"kick_eV": 11.9, "outcome": "no damage: the crystal healed", "farthest_move_of_the_struck_atom_Å": 1.65, "most_kinetic_energy_of_another_atom_eV": 0.8, "fs": 74, "steps": 46, "drift_in_energy_as_percent_of_the_kick": 0.6}, {"kick_eV": 14.3, "outcome": "no damage: the crystal healed", "farthest_move_of_the_struck_atom_Å": 1.93, "most_kinetic_energy_of_another_atom_eV": 1.1, "fs": 84, "steps": 55, "drift_in_energy_as_percent_of_the_kick": 0.7}, {"kick_eV": 17.2, "outcome": "no damage: the crystal healed", "farthest_move_of_the_struck_atom_Å": 3.32, "most_kinetic_energy_of_another_atom_eV": 1.8, "fs": 192, "steps": 106, "drift_in_energy_as_percent_of_the_kick": 2.2}, {"kick_eV": 18.8, "outcome": "damage (empty sites: 1 N; atoms between sites or sharing one: 2 N)", "farthest_move_of_the_struck_atom_Å": 5.0, "most_kinetic_energy_of_another_atom_eV": 1.0, "stored_energy_eV": 10.4, "fs": 279, "steps": 109, "drift_in_energy_as_percent_of_the_kick": -0.2}, {"kick_eV": 20.6, "outcome": "damage (empty sites: 1 N; atoms between sites or sharing one: 2 N)", "farthest_move_of_the_struck_atom_Å": 5.32, "most_kinetic_energy_of_another_atom_eV": 1.7, "stored_energy_eV": 10.4, "fs": 246, "steps": 105, "drift_in_energy_as_percent_of_the_kick": 2.2}], "course_of_the_weakest_damaging_kick_in_r²SCAN": {"kick_eV": 18.8, "columns": ["fs", "the struck atom's distance from its site, Å", "its kinetic energy, eV", "the cell's potential energy, eV"], "rows": [[2.8, 0.44, 17.18, 1.61], [3.5, 0.55, 16.42, 2.36], [5.65, 0.86, 14.04, 4.58], [7.96, 1.16, 11.7, 6.66], [12.26, 1.65, 7.52, 10.45], [17.54, 2.12, 5.01, 12.69], [26.95, 2.83, 3.27, 14.24], [38.87, 3.51, 2.14, 15.15], [59.47, 4.51, 0.85, 15.24], [89.31, 4.73, 0.35, 14.43], [131.42, 4.91, 0.02, 13.95], [194.57, 4.75, 0.04, 13.29]], "highest_potential_energy": {"eV": 15.36, "as_percent_of_the_kick": 82, "fs": 70.0, "the_struck_atom's_distance_from_its_site_Å": 4.68}, "most_kinetic_energy_of_another_atom": {"element": "N", "eV": 1.03, "fs": 67.0}, "closest_approaches_Å": {"N–N": 1.43, "N–O": 1.77, "N–Si": 1.53, "O–O": 2.84, "O–Si": 1.47, "Si–Si": 2.55}, "error_of_the_PAW_files_for_two_free_atoms_that_close_as_percent_of_the_kick": {"N–N": 0.2, "N–Si": 0.1, "O–Si": 0.4}}, "what_it_leaves_in_r²SCAN": {"kick_eV": 18.8, "the_struck_atom_ends": "sharing a site of N with an atom of N, 4.7 Å from its start", "empty_sites": [{"element": "N", "from_the_struck_atom's_site_Å": 0.0}], "atoms_out_of_place": 2, "those_atoms": [{"atom": "the struck N (number 4)", "moved_Å": 4.66, "nearest_site": "N", "from_that_site_Å": 0.5, "from_the_nearest_empty_site_or_its_periodic_image_Å": 4.66, "shares_that_site_with_number": 6, "neighbours_Å": [["N", 1.66], ["Si", 1.7], ["Si", 1.79], ["Si", 1.89]]}, {"atom": "another N (number 6)", "moved_Å": 1.17, "nearest_site": "N", "from_that_site_Å": 1.17, "from_the_nearest_empty_site_or_its_periodic_image_Å": 5.89, "shares_that_site_with_number": 4, "neighbours_Å": [["N", 1.66], ["Si", 1.75], ["Si", 1.78]]}], "atoms_that_took_a_like_atom's_site": 0, "stored_energy_eV": 10.4, "stored_as_percent_of_the_kick": 55}, "energies_by_method": {"about": "Single points in VASP, without spin, on the r²SCAN structures from the kick of 18.8 eV, each less the perfect cell's energy in the same method. They show how far the methods agree on the energies behind the threshold, and aren't thresholds themselves.", "potential_energy_of_its_highest_frame": {"r²SCAN": {"eV": 15.36}, "PBEsol": {"eV": 14.36, "percent_over_r²SCAN": -6.6}, "RPBE": {"eV": 14.65, "percent_over_r²SCAN": -4.6}, "HSE06": {"eV": 15.39, "percent_over_r²SCAN": 0.2}, "with_other_settings": {"r²SCAN on four k-points": {"eV": 15.37, "percent_over_r²SCAN": 0.0}}, "the_methods_agree_on_its_sign": true}, "energy_stored_in_the_relaxed_damage": {"r²SCAN": {"eV": 10.4}, "PBEsol": {"eV": 9.6, "percent_over_r²SCAN": -7.8}, "RPBE": {"eV": 9.56, "percent_over_r²SCAN": -8.2}, "HSE06": {"eV": 10.49, "percent_over_r²SCAN": 0.8}, "with_other_settings": {"r²SCAN on four k-points": {"eV": 10.41, "percent_over_r²SCAN": 0.0}}, "the_methods_agree_on_its_sign": true}, "spin": "In r²SCAN, a start from parallel moments on the atoms around the damage finds no lower state with spin."}, "projectiles_from_r²SCAN's_threshold_for_any_damage": {"about": "The least energy with which each could hand a free atom of this element 18.0 eV, in one head-on collision. These aren't a real ion's thresholds: it loses energy on its way in and pushes on several atoms at once, but in a compound can hand on more by way of another element's atom.", "ions_eV": {"H": 71.9, "He": 26.0, "B": 18.3, "F": 18.4, "Ar": 23.4, "As": 33.9, "Xe": 51.7}, "electron_keV": 104.0}, "structures": {"about": "Lengths are in Å, positions are Cartesian, and atoms are counted from 0.", "primitive_cell": {"symbols": ["Si", "Si", "Si", "Si", "N", "N", "N", "N", "O", "O"], "cell": [[4.4412, -2.7465, 0.0], [4.4412, 2.7465, 0.0], [0.0, 0.0, 4.8528]], "positions": [[1.5688, -0.8306, 0.0012], [7.3137, 0.8306, 2.4276], [7.3137, -0.8306, 0.0012], [1.5688, 0.8306, 2.4276], [1.9322, -0.6825, 1.6759], [6.9502, 0.6825, 4.1023], [6.9502, -0.6825, 1.6759], [1.9322, 0.6825, 4.1023], [4.4412, 1.5741, 4.5989], [4.4412, -1.5741, 2.1725]]}, "struck_atom_of_the_primitive_cell": 4, "supercell_in_primitive_vectors": [[2, 0, 2], [-2, -1, 1], [2, -2, -2]], "struck_atom_of_the_supercell": {"number": 4, "starts_at": [-6.95, -0.683, 6.529]}, "supercell_after_the_kick_of_18.8_eV": {"symbols": ["Si", "Si", "Si", "Si", "N", "N", "N", "N", "O", "O", "Si", "Si", "Si", "Si", "N", "N", "N", "N", "O", "O", "Si", "Si", "Si", "Si", "N", "N", "N", "N", "O", "O", "Si", "Si", "Si", "Si", "N", "N", "N", "N", "O", "O", "Si", "Si", "Si", "Si", "N", "N", "N", "N", "O", "O", "Si", "Si", "Si", "Si", "N", "N", "N", "N", "O", "O", "Si", "Si", "Si", "Si", "N", "N", "N", "N", "O", "O", "Si", "Si", "Si", "Si", "N", "N", "N", "N", "O", "O", "Si", "Si", "Si", "Si", "N", "N", "N", "N", "O", "O", "Si", "Si", "Si", "Si", "N", "N", "N", "N", "O", "O", "Si", "Si", "Si", "Si", "N", "N", "N", "N", "O", "O", "Si", "Si", "Si", "Si", "N", "N", "N", "N", "O", "O", "Si", "Si", "Si", "Si", "N", "N", "N", "N", "O", "O", "Si", "Si", "Si", "Si", "N", "N", "N", "N", "O", "O", "Si", "Si", "Si", "Si", "N", "N", "N", "N", "O", "O", "Si", "Si", "Si", "Si", "N", "N", "N", "N", "O", "O", "Si", "Si", "Si", "Si", "N", "N", "N", "N", "O", "O", "Si", "Si", "Si", "Si", "N", "N", "N", "N", "O", "O", "Si", "Si", "Si", "Si", "N", "N", "N", "N", "O", "O", "Si", "Si", "Si", "Si", "N", "N", "N", "N", "O", "O"], "cell": [[8.8825, -5.4931, 9.7056], [-13.3237, 2.7465, 4.8528], [0.0, -10.9861, -9.7056]], "positions": [[-7.26, -0.79, 4.92], [-1.59, 0.97, 7.32], [-1.45, -0.92, 4.93], [-7.24, 0.8, 7.23], [-2.3, -0.35, 6.51], [-1.87, 0.75, 9.0], [-1.11, -1.51, 6.54], [-6.91, 0.64, 8.9], [-4.43, 1.58, 9.44], [-4.41, -1.63, 6.97], [-7.31, -6.32, 0.0], [-1.59, -4.65, 2.45], [-1.57, -6.29, 0.01], [-7.33, -4.66, 2.42], [-6.95, -6.17, 1.67], [-1.96, -4.83, 4.12], [-1.93, -6.17, 1.69], [-7.0, -4.81, 4.1], [-4.49, -3.94, 4.52], [-4.45, -7.05, 2.18], [-2.88, -3.55, 0.02], [2.9, -1.95, 2.42], [2.88, -3.58, 0.03], [-2.87, -1.9, 2.48], [-2.53, -3.42, 1.7], [2.6, -2.06, 4.1], [2.47, -3.44, 1.68], [-2.51, -2.08, 4.14], [0.08, -1.14, 4.29], [-0.02, -4.31, 2.2], [-2.92, -3.6, 4.87], [2.85, -1.92, 7.26], [2.88, -3.59, 4.85], [-2.71, -1.94, 7.2], [-2.71, -3.59, 6.57], [2.5, -2.06, 8.94], [2.5, -3.44, 6.52], [-2.53, -2.03, 8.94], [-0.01, -1.18, 9.51], [-0.04, -4.32, 7.02], [-2.87, -3.55, 9.69], [2.9, -1.91, 12.12], [2.87, -3.57, 9.7], [-2.87, -1.91, 12.13], [-2.5, -3.42, 11.37], [2.55, -2.05, 13.81], [2.52, -3.43, 11.38], [-2.49, -2.07, 13.8], [0.01, -1.19, 14.27], [0.01, -4.3, 11.93], [1.59, -0.83, 0.01], [7.32, 0.84, 2.43], [7.39, -0.81, -0.02], [1.61, 0.82, 2.41], [2.03, -0.68, 1.66], [6.94, 0.67, 4.1], [7.01, -0.7, 1.66], [1.98, 0.69, 4.08], [4.45, 1.58, 4.59], [4.51, -1.75, 2.09], [-2.8, -9.08, -4.85], [2.86, -7.42, -2.43], [2.88, -9.06, -4.86], [-2.88, -7.32, -2.41], [-2.5, -8.79, -3.17], [2.5, -7.57, -0.75], [2.5, -8.93, -3.18], [-2.53, -7.51, -0.73], [0.0, -6.63, -0.27], [-0.02, -9.82, -2.71], [-2.86, -9.03, 0.02], [2.85, -7.41, 2.43], [2.85, -9.08, -0.01], [-2.88, -7.4, 2.44], [-2.52, -8.9, 1.69], [2.5, -7.56, 4.11], [2.5, -8.93, 1.67], [-2.52, -7.56, 4.11], [0.0, -6.68, 4.56], [0.0, -9.82, 2.17], [-2.88, -9.08, 4.85], [2.86, -7.4, 7.29], [2.87, -9.07, 4.86], [-2.87, -7.43, 7.28], [-2.54, -8.95, 6.53], [2.5, -7.55, 8.96], [2.52, -8.93, 6.53], [-2.52, -7.56, 8.96], [-0.01, -6.67, 9.45], [0.01, -9.78, 7.03], [1.57, -6.32, -4.85], [7.32, -4.65, -2.41], [7.31, -6.31, -4.84], [1.59, -4.65, -2.42], [1.92, -6.17, -3.17], [6.94, -4.79, -0.72], [6.94, -6.16, -3.16], [1.99, -4.82, -0.75], [4.49, -3.89, -0.07], [4.43, -7.07, -2.69], [1.57, -6.32, 0.0], [7.43, -4.76, 2.45], [7.29, -6.33, -0.02], [1.54, -4.67, 2.44], [1.91, -6.18, 1.68], [6.95, -4.82, 4.08], [6.9, -6.16, 1.65], [1.93, -4.81, 4.11], [4.45, -3.96, 4.59], [4.42, -7.05, 2.18], [1.56, -6.33, 4.86], [7.32, -4.66, 7.29], [7.31, -6.34, 4.86], [1.53, -4.66, 7.28], [1.91, -6.18, 6.53], [6.95, -4.81, 8.96], [6.93, -6.16, 6.53], [1.92, -4.8, 8.95], [4.44, -3.92, 9.46], [4.43, -7.04, 7.05], [1.56, -6.32, 9.71], [7.37, -4.68, 12.16], [7.32, -6.32, 9.73], [1.58, -4.66, 12.14], [1.92, -6.17, 11.39], [7.05, -4.82, 13.84], [6.95, -6.17, 11.4], [1.99, -4.8, 13.83], [4.5, -3.93, 14.29], [4.44, -7.05, 11.91], [6.01, -3.59, 4.85], [11.75, -1.91, 7.28], [11.75, -3.56, 4.84], [6.0, -1.92, 7.28], [6.38, -3.43, 6.52], [11.4, -2.06, 8.95], [11.37, -3.42, 6.52], [6.37, -2.07, 8.96], [8.88, -1.19, 9.42], [8.88, -4.33, 7.03], [1.59, -11.82, -4.91], [7.31, -10.16, -2.43], [7.33, -11.83, -4.86], [1.55, -10.17, -2.45], [1.93, -11.67, -3.22], [6.94, -10.3, -0.76], [6.94, -11.68, -3.19], [1.92, -10.31, -0.77], [4.43, -9.44, -0.26], [4.43, -12.57, -2.69], [1.56, -11.82, 0.0], [7.32, -10.15, 2.42], [7.31, -11.82, 0.0], [1.57, -10.16, 2.43], [1.96, -11.66, 1.67], [6.96, -10.29, 4.1], [6.96, -11.66, 1.67], [1.93, -10.3, 4.1], [4.44, -9.42, 4.59], [4.47, -12.57, 2.16], [1.58, -11.82, 4.84], [7.33, -10.11, 7.3], [7.32, -11.8, 4.86], [1.57, -10.16, 7.28], [1.91, -11.68, 6.53], [6.95, -10.27, 8.97], [6.96, -11.6, 6.53], [1.95, -10.31, 8.96], [4.44, -9.39, 9.46], [4.43, -12.47, 7.05], [5.99, -9.08, -0.01], [11.71, -7.44, 2.42], [11.75, -9.09, 0.01], [5.97, -7.42, 2.43], [6.37, -8.92, 1.67], [11.39, -7.56, 4.11], [11.43, -8.98, 1.69], [6.36, -7.55, 4.1], [8.88, -6.66, 4.61], [8.89, -9.79, 2.17], [6.01, -9.07, 4.86], [11.76, -7.4, 7.28], [11.75, -9.07, 4.85], [6.0, -7.39, 7.3], [6.38, -8.89, 6.53], [11.4, -7.57, 8.95], [11.41, -8.92, 6.53], [6.38, -7.54, 8.96], [8.9, -6.66, 9.49], [8.9, -9.76, 7.07], [6.02, -14.57, 0.02], [11.76, -12.9, 2.42], [11.77, -14.56, -0.01], [6.04, -12.91, 2.43], [6.41, -14.42, 1.69], [11.4, -13.04, 4.1], [11.43, -14.42, 1.67], [6.39, -13.04, 4.1], [8.88, -12.16, 4.6], [8.93, -15.34, 2.1]]}}, "run_times": ["r²SCAN relaxation of the crystal's own cell in VASP (10 atoms): 422 s on 16 vCPUs (Intel Xeon).", "r²SCAN relaxation in VASP (200 atoms): 617 s on 32 vCPUs (Intel Xeon).", "a leg of a r²SCAN trajectory in VASP, 10 runs (200 atoms): 368 to 3,708 s each on 32 vCPUs (AMD EPYC, Intel Xeon).", "r²SCAN relaxation after a trajectory, in VASP, 2 runs (200 atoms): 756 to 1,096 s each on 32 vCPUs (AMD EPYC).", "single points in VASP (r²SCAN, PBEsol, RPBE), 3 runs (200 atoms): 245 to 349 s each on 32 vCPUs (AMD EPYC, Intel Xeon).", "single point in VASP (r²SCAN), 4 runs (200 atoms): 257 to 1,151 s each on 32 vCPUs (AMD EPYC, Intel Xeon).", "single points in VASP (r²SCAN, HSE06), 3 runs (200 atoms): 1,460 to 1,688 s each on 32 vCPUs (AMD EPYC, Intel Xeon).", "r²SCAN single point in VASP, with Bader's charges by critic2 (200 atoms): 233 s on 32 vCPUs (AMD EPYC)."]}